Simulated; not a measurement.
{"formula": "Sc2Se", "space_group": "Cmcm", "property": "relaxed structure and formation energy", "method": {"name": "r²SCAN", "program": "dft", "known_error": "On compounds other than oxides and halides in our tests, it missed measured formation enthalpies by 0.06 eV per atom and volumes by 1.6% on average. Its competing phases and elements may have used one too. Put on one zero, their energies agreed within 0.13 meV per atom in nine of ten, but about one magnetic run in fifty ended in another state."}, "notes": ["A learned potential took the relaxation's first steps, and DFT finished it. No distortion of lower symmetry was looked for, except any that an order of spins or orbitals brings, so the crystal may be unstable against one.", "The hull is built from a list of measured and predicted phases of these elements, in the same method. Most of those were relaxed by a learned potential and then loosely by DFT, which in a few left the potential's cell as it was.", "In our tests the cohesive energies of 22 transition metals missed by 0.4 eV per atom on average, and a compound carries its elements' errors in proportion.", "The states at the Fermi level are averaged over about 0.1 eV.", "A label such as Sc1 counts that element's sites, in the structure's order.", "The formation energy is relative to hcp Sc (ferromagnetic in r²SCAN, unlike the real metal; the moments lower that metal by about 40 meV per Sc atom) and trigonal Se."], "structure": {"cell": {"a": 3.615, "b": 13.735, "c": 5.441}, "sites": [["Sc", "4c", 0, 0.0537, 0.25], ["Sc", "4c", 0, 0.3474, 0.25], ["Se", "4c", 0, 0.697, 0.25]], "relaxed_in": "r²SCAN", "before_relaxation": {"source": "a calculated one from the Alexandria database", "space_group": "Cmcm", "cell": {"a": 3.624, "b": 13.735, "c": 5.442}, "sites": [["Sc", "4c", 0, 0.0537, 0.25], ["Sc", "4c", 0, 0.348, 0.25], ["Se", "4c", 0, 0.6973, 0.25]]}}, "values": {"formation_energy_eV_per_atom": -1.164, "energy_above_hull_meV_per_atom": 59, "cohesive_energy_eV_per_atom": 4.69, "band_gap_eV": 0.0, "states_at_fermi_level_per_eV_per_atom": 0.74, "unenhanced_sommerfeld_coefficient_mJ_per_K2_per_mol_of_atoms": 1.74, "density_g_per_cm3": 4.15, "volume_Å3_per_atom": 22.51, "magnetic_order": "none", "dimensions_of_bonding": 3, "is_polar": false, "nearest_neighbours_Å": {"Sc–Se": 2.67}, "neighbours": {"Sc1": "2 Se at 2.67 Å (85° apart) and 10 Sc at 3.09 to 3.62 Å", "Sc2": "4 Se (2 at 2.74 and 2 at 2.79 Å) and 8 Sc (2 at 3.36, 4 at 3.54 and 2 at 3.62 Å)", "Se": "6 Sc (2 at 2.67, 2 at 2.74 and 2 at 2.79 Å) [SeSc₆ octahedron, angles 81 to 99°]"}, "lowest_mixture_of_other_formulas": [{"formula": "ScSe", "space_group": "P6_3/mmc", "share_of_atoms": 0.667, "formation_energy_eV_per_atom": -1.836, "structure_is_by_analogy": true}, {"formula": "Sc", "share_of_atoms": 0.333}], "energy_above_that_mixture_meV_per_atom": 59}, "notes_on_the_results": {"notes": ["Through its 2 Se, Sc1 shares an edge with 1 Sc, and corners with 8 Sc (Sc–Se–Sc 81 to 179°). Through its 4 Se, Sc2 shares edges with 5 Sc, and corners with 10 Sc (Sc–Se–Sc 81 to 179°).", "Another structure of this formula, one built by analogy with a form of Sc₂Te, in space group Pnma, lies 34 meV per atom below the crystal. That structure has a formation energy of −1.198 eV per atom and 20.5 Å³ per atom, and is listed with 36 atoms in its primitive cell. On its own mesh of k-points, that structure's gap is zero in r²SCAN (a full calculation may find another magnetic order, and a gap that differs by about 1 eV).", "The ScSe in the mixture lies 33 meV per atom below a measured form, which is in space group Fm-3m (COD 1537916).", "No lower state came from starting with parallel or opposed spins."]}, "run_times": {"relaxation_and_ground_state": ["The learned potential PET-MAD, first guess at the structure, which DFT may not use (6 atoms): 12 s on 4 vCPUs (AMD EPYC).", "r²SCAN single point, 8 runs (6 atoms): from 9 s (400 k-points, light settings) to 29 s (360 k-points, spin-polarised, light settings) on 4 vCPUs (AMD EPYC), summing to 2.5 min.", "r²SCAN single point, 4 runs (12 atoms, 200 k-points, spin-polarised, light settings): 14 to 23 s each on 16 vCPUs (AMD EPYC), summing to 75 s.", "r²SCAN relaxation (6 atoms, 360 k-points, 6 steps): 10 s on 16 vCPUs (AMD EPYC).", "r²SCAN single point with band energies (6 atoms, 360 k-points, bands at 284 k-points): 8 s on 16 vCPUs (AMD EPYC).", "Together these used 36 vCPU-minutes."]}}